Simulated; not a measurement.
{"series": "Permittivity and gap: perovskite ATiO₃ with 1 Zr for Ti in 8 formula units, stress-free", "what_changes": "A", "about": "These values are gathered from the members' own records, and the series may have further members that aren't given here. A pair of members is compared in the methods that have both. The methods disagree on it if two put it in opposite orders, each by more than any stated margin, and it's otherwise too close to tell if one is within that margin. Signs are counted likewise. A percentage is null where the mean size is within the margin. Agreement between methods doesn't show that they're right.", "quantities": [{"quantity": "1000 over the mean static permittivity", "methods_and_checks": [{"for": ["Ba", "Pb"], "about": "DFT in VASP at 0 K, in small ordered cells, from structures that the learned potential PET-MAD proposed. Each functional has its own relaxations. A ferroelectric cell's permittivity is that of one frozen domain. So a dopant or strain that makes it more polar can lower it here, and yet raise it at room temperature, by bringing the Curie point nearer. No such permittivity has a check against measurements. Of the checks against measurements that bear on such cells, r²SCAN+rVV10 passed 2 and missed 3, as the members' records say. It missed the check of changes with doping and alloying. A doped cell is one arrangement in one shape of cell, either of which can decide the sign of a change."}, {"for": ["Ca"], "about": "DFT in VASP at 0 K, in small ordered cells, from structures that the learned potential PET-MAD proposed. Each functional has its own relaxations. A ferroelectric cell's permittivity is that of one frozen domain. So a dopant or strain that makes it more polar can lower it here, and yet raise it at room temperature, by bringing the Curie point nearer. No such permittivity has a check against measurements. Of the checks against measurements that bear on such cells, r²SCAN+rVV10 passed 2 and missed 3, as the members' records say. It missed the check of changes with doping and alloying. A doped cell is one arrangement in one shape of cell, either of which can decide the sign of a change. Undoped CaTiO₃'s permittivity in r²SCAN+rVV10 is about 290 to 590 along its axes, against a measured 170 at room temperature (quoted by Železný and others)."}, {"for": ["Sr"], "about": "DFT in VASP at 0 K, in small ordered cells, from structures that the learned potential PET-MAD proposed. Each functional has its own relaxations. A ferroelectric cell's permittivity is that of one frozen domain. So a dopant or strain that makes it more polar can lower it here, and yet raise it at room temperature, by bringing the Curie point nearer. No such permittivity has a check against measurements. Of the checks against measurements that bear on such cells, r²SCAN+rVV10 passed 2 and missed 3, as the members' records say. It missed the check of changes with doping and alloying. A doped cell is one arrangement in one shape of cell, either of which can decide the sign of a change. Undoped SrTiO₃ is slightly ferroelectric here in r²SCAN+rVV10 and PBEsol, but not in the LDA, so a change that undoes this can raise its permittivity. The real crystal isn't polar even when cold, because of its ions' quantum motion, which is left out here."}], "members": [{"member": "Ba", "note": "By formal charges, its ions' shifts give a polarisation in µC/cm² of 21.4 in r²SCAN+rVV10, 21.5 in PBEsol and 18.3 in the LDA. Its own record lists a doubt.", "r²SCAN+rVV10": 24.6, "PBEsol": 22.3, "LDA": 17.9}, {"member": "Ca", "note": "By formal charges, its ions' shifts give a polarisation in µC/cm² of 7.7 in r²SCAN+rVV10, 8.9 in PBEsol and 4.8 in the LDA. Its own record lists a doubt.", "r²SCAN+rVV10": 7.2, "PBEsol": 7.6, "LDA": 5.5}, {"member": "Pb", "note": "By formal charges, its ions' shifts give a polarisation in µC/cm² of 59.1 in r²SCAN+rVV10, 60.8 in PBEsol and 53.1 in the LDA. Its own record lists a doubt.", "r²SCAN+rVV10": 11.2, "PBEsol": 11.7, "LDA": 7.1}, {"member": "Sr", "note": "By formal charges, its ions' shifts give a polarisation in µC/cm² of 15.5 in r²SCAN+rVV10, 18 in PBEsol and 13.9 in the LDA. Its own record lists a doubt.", "r²SCAN+rVV10": 10.2, "PBEsol": 11.4, "LDA": 9.1}], "agreement": {"margin": 0.4, "all methods": {"on_each_member's_sign": {"agree": 4, "disagree": 0}, "on_each_pair's_order": {"agree": 5, "disagree": 1}}, "PBEsol against r²SCAN+rVV10": {"on_each_member's_sign": {"agree": 4, "disagree": 0}, "on_each_pair's_order": {"agree": 5, "disagree": 0, "too_close_to_tell": 1}, "mean_difference": -0.05, "mean_absolute_difference_as_percent_of_the_mean_size": 8.3, "mean_absolute_difference_in_changes_between_members_as_percent_of_their_mean_size": 19.9}, "LDA against r²SCAN+rVV10": {"on_each_member's_sign": {"agree": 4, "disagree": 0}, "on_each_pair's_order": {"agree": 5, "disagree": 1}, "mean_difference": -3.4, "mean_absolute_difference_as_percent_of_the_mean_size": 25.6, "mean_absolute_difference_in_changes_between_members_as_percent_of_their_mean_size": 36.1}}}, {"quantity": "the permittivity between fields of ±1 MV/cm along the most polarisable axis", "methods_and_checks": ["DFT in VASP at 0 K, in small ordered cells, from structures that the learned potential PET-MAD proposed. Each functional has its own relaxations. Of the checks against measurements that bear on such cells, r²SCAN+rVV10 passed none and missed 1, as the members' records say. A doped cell is one arrangement in one shape of cell, either of which can decide the sign of a change."], "members": [{"member": "Ba", "note": "The field switches it in the LDA. Its own record lists a doubt.", "r²SCAN+rVV10": 41.8, "PBEsol": 46.8, "LDA": 238.0}, {"member": "Ca", "note": "The field switches it in PBEsol. Its own record lists a doubt.", "r²SCAN+rVV10": 171.0, "PBEsol": 180.0, "LDA": 147.0}, {"member": "Pb", "note": "Its own record lists a doubt.", "r²SCAN+rVV10": 120.0, "PBEsol": 114.0, "LDA": 183.0}, {"member": "Sr", "note": "The field switches it in every functional. Its own record lists a doubt.", "r²SCAN+rVV10": 233.0, "PBEsol": 248.0, "LDA": 214.0}], "agreement": {"margin": 6.4, "all methods": {"on_each_member's_sign": {"agree": 4, "disagree": 0}, "on_each_pair's_order": {"agree": 2, "disagree": 4}}, "PBEsol against r²SCAN+rVV10": {"on_each_member's_sign": {"agree": 4, "disagree": 0}, "on_each_pair's_order": {"agree": 6, "disagree": 0}, "mean_difference": 5.75, "mean_absolute_difference_as_percent_of_the_mean_size": 6.2, "mean_absolute_difference_in_changes_between_members_as_percent_of_their_mean_size": 10.7}, "LDA against r²SCAN+rVV10": {"on_each_member's_sign": {"agree": 4, "disagree": 0}, "on_each_pair's_order": {"agree": 2, "disagree": 4}, "mean_difference": 54.0, "mean_absolute_difference_as_percent_of_the_mean_size": 53.4, "mean_absolute_difference_in_changes_between_members_as_percent_of_their_mean_size": 118.9}}}, {"quantity": "the gap, in eV", "methods_and_checks": ["DFT in VASP at 0 K, in small ordered cells, from structures that the learned potential PET-MAD proposed. Each functional has its own relaxations, but for the hybrids and any G₀W₀, which are on the r²SCAN+rVV10 structures. Of the checks against measurements that bear on such cells, HSE06 passed 1 and missed none, as the members' records say. A doped cell is one arrangement in one shape of cell, either of which can decide the sign of a change."], "members": [{"member": "Ba", "note": "Its own record lists a doubt.", "r²SCAN+rVV10": 2.88, "PBEsol": 2.46, "LDA": 2.31, "HSE06": 4.0, "dielectric-dependent hybrid": 4.07}, {"member": "Ca", "note": "Its own record lists a doubt.", "r²SCAN+rVV10": 2.94, "PBEsol": 2.57, "LDA": 2.43, "HSE06": 4.11, "dielectric-dependent hybrid": 4.1}, {"member": "Pb", "note": "Its own record lists a doubt.", "r²SCAN+rVV10": 2.06, "PBEsol": 1.7, "LDA": 1.56, "HSE06": 2.98, "dielectric-dependent hybrid": 2.86}, {"member": "Sr", "note": "Its own record lists a doubt.", "r²SCAN+rVV10": 2.64, "PBEsol": 2.3, "LDA": 2.19, "HSE06": 3.77, "dielectric-dependent hybrid": 3.81}], "agreement": {"margin": 0.02, "all methods": {"on_each_member's_sign": {"agree": 4, "disagree": 0}, "on_each_pair's_order": {"agree": 6, "disagree": 0}}, "PBEsol against r²SCAN+rVV10": {"on_each_member's_sign": {"agree": 4, "disagree": 0}, "on_each_pair's_order": {"agree": 6, "disagree": 0}, "mean_difference": -0.373, "mean_absolute_difference_as_percent_of_the_mean_size": 14.2, "mean_absolute_difference_in_changes_between_members_as_percent_of_their_mean_size": 8.7}, "LDA against r²SCAN+rVV10": {"on_each_member's_sign": {"agree": 4, "disagree": 0}, "on_each_pair's_order": {"agree": 6, "disagree": 0}, "mean_difference": -0.507, "mean_absolute_difference_as_percent_of_the_mean_size": 19.3, "mean_absolute_difference_in_changes_between_members_as_percent_of_their_mean_size": 12.8}, "HSE06 against r²SCAN+rVV10": {"on_each_member's_sign": {"agree": 4, "disagree": 0}, "on_each_pair's_order": {"agree": 6, "disagree": 0}, "mean_difference": 1.08, "mean_absolute_difference_as_percent_of_the_mean_size": 41.3, "mean_absolute_difference_in_changes_between_members_as_percent_of_their_mean_size": 26.4}, "dielectric-dependent hybrid against r²SCAN+rVV10": {"on_each_member's_sign": {"agree": 4, "disagree": 0}, "on_each_pair's_order": {"agree": 6, "disagree": 0}, "mean_difference": 1.08, "mean_absolute_difference_as_percent_of_the_mean_size": 41.1, "mean_absolute_difference_in_changes_between_members_as_percent_of_their_mean_size": 41.0}}}]}